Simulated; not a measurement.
{"formula": "Ca2GeO4", "space_group": "I4/mmm", "property": "self-trapping of a carrier as a small polaron", "of": {"carrier": "electron"}, "method": {"name": "r²SCAN supercell at one k-point, searched from several distortions in PBEsol, with the carrier's self-interaction avoided by taking its energy from an orbital of the distorted, neutral cell and its forces from a run with a twentieth of it", "program": "VASP 6.6.1, with our DFT code for the permittivities", "known_error": "In 34 cases in oxides and halides, of which only three were free holes, it agreed with measurement on whether a carrier traps itself."}, "notes": ["A starting distortion around a single atom was calculated for Ca and Ge, and for no other element.", "The remaining notes are on the crystal's structure and ground state.", "A real form can lie above another if it is made at high pressure or temperature. DFT can also misrank two forms, as r²SCAN puts rutile above anatase, and hcp Co above bcc.", "The gap in r²SCAN is typically 20 to 30% too narrow, by our tests."], "values": {"trapping_energy_eV": 0.0}, "structure": {"cell": {"a": 3.73, "c": 11.706}, "sites": [["Ca", "4e", 0, 0, 0.3543], ["Ge", "2a", 0, 0, 0], ["O", "4c", 0, 0.5, 0], ["O", "4e", 0, 0, 0.1614]], "relaxed_in": "r²SCAN", "starting_structure": "a calculated one from the Materials Project"}, "ground_state": {"method": "r²SCAN", "program": "our DFT code", "energy_above_hull_meV_per_atom": 99, "magnetic_order": "none"}, "notes_on_the_results": {"notes": ["The supercell has 63 atoms, and its images lie 9.8 Å apart. In that cell, at one mean-value k-point, away from Γ, VASP relaxed three starting distortions with PBEsol, in which none bound the electron, and then the likeliest of them with r²SCAN. In r²SCAN, at that k-point, the undistorted cell's lowest empty orbital is 50% on Ge, 42% on O and 7% on Ca, counting only what lies within spheres about the atoms, which would miss much of it if it is s-like.", "No self-trapped electron was found. From the likeliest starting structure it spread too far to count as localised in both functionals, even when the forces that it exerts on the atoms were artificially increased. So the trapping energy is given as 0. A large polaron, wider than the cell, isn't ruled out.", "The remaining notes are on the crystal's structure and ground state.", "The crystal lies 99 meV per atom above another structure of this formula, a measured one (COD 2104154) in space group Pnma."]}, "run_times": {"this_property": ["Our DFT code, r²SCAN single point (7 atoms, 100 k-points): 5 s on 4 vCPUs (AMD EPYC).", "Our DFT code, r²SCAN DFPT Γ-point phonons, permittivity and Born charges with their ground state (7 atoms, 100 k-points, further k-points of its own for the field's response): 20 s on 4 vCPUs (AMD EPYC).", "pydefect, finite-size charge corrections: 3 s on 4 vCPUs (AMD EPYC)."]}}